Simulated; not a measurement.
{"formula": "YbTi2Al20", "space_group": "Fd-3m", "property": "orbital make-up of the electronic states", "method": {"name": "r²SCAN, with Löwdin's projections of the states", "program": "our DFT code", "known_error": "In our tests on 61 crystals, our DFT code and VASP agreed within 0.05 eV on a centre and 1 point on a share nine times in ten, but another choice of orbitals often changes a share by 10 to 60% of itself, and typically moves a centre by 0.1 eV, or by 0.3 for an early metal's d and 0.7 for a metal's p."}, "notes": ["Our DFT code projects the states on free atoms' orbitals, made orthogonal by Löwdin's method, and our own script averages over energy, so counts and shares are approximate.", "A shell's centre is the mean energy of the middle 80% of its filled states, over all its element's atoms, and its marks are the means around their 10% and 90% points. Its count includes its share of the bonds, so a formally empty shell has one too.", "Energies are from the Fermi level, and states are counted down to −12 eV, or −17 for Yb 5d, Ti 3d and Al 3p. A shell may have gaps between its marks, so its centre is a mean and needn't be a level. Weight in a distant band can pull a mark far out, and the centre too.", "Densities of states are of both spins, and are converged to about 5%, except beside narrow peaks and in dips. Those at the Fermi level are averaged over about 0.1 eV, so beside a steep edge they take in its tail.", "The rest of the states lies in shells that aren't named, such as most elements' outer s, or in no orbital, as between the atoms. Most metals' empty p shells aren't projected on, so their neighbours' counts and shares take in part of that weight.", "The d shell of Yb is wide enough to take in part of the neighbours' states, so its weight in the filled states and at the Fermi level can be too high.", "These states are calculated without spin–orbit coupling, which would split Yb 4f.", "The remaining notes are on the crystal's structure and ground state.", "r²SCAN binds trivalent Yb too weakly, by about 0.6 eV for each Yb atom beyond its usual error, and divalent YbCl₂ by 0.4, in our tests against measurement. It also puts Yb's filled 4f levels too high, which narrows the gap of a compound of divalent Yb or closes it."], "structure": {"origin_choice": 2, "cell": {"a": 14.552}, "sites": [["Yb", "8a", 0.125, 0.125, 0.125], ["Ti", "16d", 0.5, 0.5, 0.5], ["Al", "16c", 0, 0, 0], ["Al", "48f", 0.4864, 0.125, 0.125], ["Al", "96g", 0.0596, 0.0596, 0.3245]], "relaxed_in": "r²SCAN", "starting_structure": "a measured one from the Crystallography Open Database"}, "values": {"filled_shells": {"Yb 5d": {"electrons_per_atom": 2.4, "centre_eV": -3.57, "lower_mark_eV": -7.8, "upper_mark_eV": -1.2}, "Yb 4f": {"electrons_per_atom": 13.7, "centre_eV": -0.74, "lower_mark_eV": -0.9, "upper_mark_eV": -0.5}, "Ti 3d": {"electrons_per_atom": 3.4, "centre_eV": -2.0, "lower_mark_eV": -4.7, "upper_mark_eV": -0.5}, "Al 3p": {"electrons_per_atom": 2.1, "centre_eV": -4.07, "lower_mark_eV": -8.4, "upper_mark_eV": -1.0}}, "states_at_the_fermi_level_per_eV_per_atom": 0.35, "mean_states_per_eV_per_atom_in_ranges_from_the_fermi_level": {"−1.5 to 0 eV": 0.71, "−0.3 to 0 eV": 0.33, "0 to 0.3 eV": 0.34, "0 to 1.5 eV": 0.42}, "shares_at_the_fermi_level_percent": {"Al 3p": 52, "Ti 3d": 14, "Yb 4f": 7, "Yb 5d": 3, "the rest": 23}, "states_at_the_fermi_level_per_eV_per_atom_of_its_element": {"Yb 5d": 0.26, "Yb 4f": 0.59, "Ti 3d": 0.57, "Al 3p": 0.21}}, "ground_state": {"method": "r²SCAN", "program": "our DFT code", "energy_above_hull_meV_per_atom": 0, "magnetic_order": "none"}, "notes_on_the_results": {"notes": ["Within 1.5 eV of the Fermi level the density of states, per eV and atom and averaged over about 0.1 eV, is highest (2.13) at −0.75 eV. It stays above half of that from −0.93 to −0.58 eV. Within 1.5 eV of the Fermi level it is lowest (0.29) at −1.25 eV."]}, "run_times": {"this_property": ["Our DFT code, r²SCAN single point with density of states (46 atoms, 5×5×5 k-mesh, 8×8×8 k-mesh for the density of states): 50 s on 16 vCPUs (AMD EPYC)."]}}